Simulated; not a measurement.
{"formula": "RbMgMoCl6", "space_group": "P312", "property": "band gap", "method": {"name": "HSE06, without phonons or spin–orbit coupling", "program": "dft", "known_error": "In our one test on a magnet of a 4d or 5d metal HSE06's gap was about 2 eV wider than the measured one, and in 44 magnetic insulators of 3d metals it missed by 0.7 eV on average."}, "notes": ["The least direct gap is taken within one spin.", "HSE06's band edges were sought on its k-mesh, at points where the ground state's bands lie at or near their edges, and where its own levels pointed to a narrower gap. So a place that symmetry doesn't fix is usually taken from those bands, and is only rough.", "Excitations within a partly filled d shell can absorb light far below this gap.", "An atomic sphere holds only a third to three quarters of a 4d or 5d ion's spin.", "Coordinates of k are in the reciprocal axes of the conventional cell.", "The remaining notes are on the crystal's structure and ground state.", "r²SCAN+U+rVV10 can choose the wrong magnetic order, or give one to a crystal that really has none."], "caution": "The crystal's structure or ground state is in some doubt; see the notes after the results.", "structure": {"cell": {"a": 6.407, "c": 7.309}, "sites": [["Rb", "1a", 0, 0, 0], ["Mg", "1d", "1/3", "2/3", 0.5], ["Mo", "1f", "2/3", "1/3", 0.5], ["Cl", "6l", 0.3644, 0.0028, 0.6929]], "relaxed_in": "r²SCAN+U+rVV10 (U = 2.7 eV on Mo)", "starting_structure": "a calculated one from the Alexandria database"}, "values": {"band_gap_eV": 3.73, "gap_type": "between opposite spins", "valence_top_at": "M", "conduction_bottom_at": "near k = (0.33, 0.33, 0.33)", "least_direct_gap_eV": 4.13, "least_direct_gap_at": "near k = (0.51, −0.25, 0.27)", "sizes_of_the_largest_moments_within_atomic_spheres_μB": {"Mo": 2.12}}, "ground_state": {"method": "r²SCAN+U+rVV10", "program": "dft", "energy_above_hull_meV_per_atom": 14, "band_gap_eV": 3.87, "magnetic_order": "ferromagnetic", "kind_of_order_is_decided_in_this_method": false}, "notes_on_the_results": {"notes": ["The valence top is in the majority spin, and the conduction bottom in the other.", "The remaining notes are on the crystal's structure and ground state.", "The magnetic order is undecided, since the lowest states are too close to rank with confidence.", "The gap depends on the order: in r²SCAN+U+rVV10 and on the same k-points, another state, with opposed spins and no net moment, has a gap that is 0.09 eV wider.", "The gap in r²SCAN+U+rVV10 may be too narrow, but a U on Mo or W can also open a gap in a crystal that is really a metal."]}, "run_times": {"this_property": ["HSE06 single point with band energies (9 atoms, 3×3×3 k-mesh, bands at 4 k-points, spin-polarised): 33 s on 16 vCPUs (Intel Xeon).", "PBEsol+U single point (9 atoms, 12 k-points, spin-polarised): 7 s on 4 vCPUs (Intel Xeon).", "HSE06 single point (9 atoms, 3×3×3 k-mesh, spin-polarised): 16 s on 16 vCPUs (Intel Xeon).", "Together these used 14 vCPU-minutes."]}}